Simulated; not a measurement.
{"series": "Binding of Cl⁻, to give M(V) with 6 × chloride, at a net charge of −1", "what_changes": "the element M", "about": "These values are gathered from the members' own records, and the series may have further members that aren't given here. A pair of members is compared in the methods that have both. The methods disagree on it if two put it in opposite orders, each by more than any stated margin, and it's otherwise too close to tell if one is within that margin. Signs are counted likewise. A percentage is null where the mean size is within the margin. Agreement between methods doesn't show that they're right.", "quantities": [{"quantity": "log₁₀ K of binding, with 12 outer waters", "methods_and_checks": ["Single points in def2-TZVPD and SMD water, with any CCSD(T) in a local approximation (DLPNO) and near its basis limit, on B3LYP-D4's structures and vibrations of the lowest forms that a learned potential proposed, at 25 °C. Any CCSD(T) has ωB97M-V's outer waters. All methods share their arrangements, which scatter by about 6 kJ/mol a solute, so small differences between members may be chance. Against 553 binding constants that were measured, or follow from measured constants, ωB97M-V's values with 12 outer waters were 2.5 powers of ten off on average (50% of their mean size), with a mean error of +1.8. The other methods' average misses were: PBE0-D3(BJ) 3.3, r²SCAN-D4 2.9, CCSD(T) 2.5 (on 131). Between like-charged cases that differ only in the ion or the ligand, the 2741 changes were off by 67% of their measured mean size, and 92% of the 1754 of a power of ten or more had the right sign. Within one oxidation state, the 2708 changes were off by 67% of their measured mean size, and 92% of the 1736 of a power of ten or more had the right sign. The check of ωB97M-V, whose marks were 2 powers of ten, 50% and 85%, was missed.", {"for": ["V", "Nb"], "about": "The local approximation can err more for a metal's oxo ions than for other species. On seven such reactions it was within 0.04 eV of canonical CCSD(T) for four, and off by 1.0, 2.2 and 2.3 powers of ten for the rest, the last being for HMnO₄'s pKa with no outer waters, which it puts at −2.0 against the canonical −4.3 (about 50% off)."}], "members": [{"member": "V", "note": "[VCl₅(H₂O)] + Cl⁻ ⇌ [VCl₆]⁻ + H₂O. Its record lists a doubt.", "ωB97M-V": -4.3, "PBE0-D3(BJ)": -3.5, "r²SCAN-D4": -5.5, "CCSD(T)": -4.2}, {"member": "Nb", "note": "[NbCl₅(H₂O)] + Cl⁻ ⇌ [NbCl₆]⁻ + H₂O.", "ωB97M-V": -5.6, "PBE0-D3(BJ)": -6.6, "r²SCAN-D4": -7.9, "CCSD(T)": -4.1}, {"member": "Mo", "note": "[MoCl₅(H₂O)] + Cl⁻ ⇌ [MoCl₆]⁻ + H₂O. Its record lists a doubt.", "ωB97M-V": -3.7, "PBE0-D3(BJ)": -5.6, "r²SCAN-D4": -6.2}], "agreement": {"margin": 0.5, "all methods": {"on_each_member's_sign": {"agree": 3, "disagree": 0}, "on_each_pair's_order": {"agree": 1, "disagree": 1, "too_close_to_tell": 1}}, "PBE0-D3(BJ) against ωB97M-V": {"on_each_member's_sign": {"agree": 3, "disagree": 0}, "on_each_pair's_order": {"agree": 2, "disagree": 1}, "mean_difference": -0.7, "mean_absolute_difference_as_percent_of_the_mean_size": 27.2, "mean_absolute_difference_in_changes_between_members_as_percent_of_their_mean_size": 142.1}, "r²SCAN-D4 against ωB97M-V": {"on_each_member's_sign": {"agree": 3, "disagree": 0}, "on_each_pair's_order": {"agree": 2, "disagree": 1}, "mean_difference": -2.0, "mean_absolute_difference_as_percent_of_the_mean_size": 44.1, "mean_absolute_difference_in_changes_between_members_as_percent_of_their_mean_size": 68.4}, "CCSD(T) against ωB97M-V": {"on_each_member's_sign": {"agree": 2, "disagree": 0}, "on_each_pair's_order": {"agree": 0, "disagree": 0, "too_close_to_tell": 1}, "mean_difference": 0.8, "mean_absolute_difference_as_percent_of_the_mean_size": 16.2, "mean_absolute_difference_in_changes_between_members_as_percent_of_their_mean_size": 107.7}}}, {"quantity": "log₁₀ K of binding, with no outer waters", "methods_and_checks": ["Single points in def2-TZVPD and SMD water, with any CCSD(T) in a local approximation (DLPNO) and near its basis limit, on B3LYP-D4's structures and vibrations of the lowest forms that a learned potential proposed, at 25 °C. Each species' form was chosen by ωB97M-V, allowing for outer waters, and so needn't be its lowest without them, or in another method. Against 553 binding constants that were measured, or follow from measured constants, ωB97M-V's values with no outer waters were 9.3 powers of ten off on average (185% of their mean size), with a mean error of +9.3. The other methods' average misses were: PBE0-D3(BJ) 10.0, r²SCAN-D4 10.1, LC-ωPBE-D3(BJ) 10.4, CCSD(T) 9.1 (on 188). Between like-charged cases that differ only in the ion or the ligand, the 2741 changes were off by 121% of their measured mean size, and 93% of the 1754 of a power of ten or more had the right sign. Within one oxidation state, the 2708 changes were off by 120% of their measured mean size, and 93% of the 1736 of a power of ten or more had the right sign. The check of ωB97M-V, whose marks were 2 powers of ten, 50% and 85%, was missed.", {"for": ["V", "Nb", "Ta"], "about": "The local approximation can err more for a metal's oxo ions than for other species. On seven such reactions it was within 0.04 eV of canonical CCSD(T) for four, and off by 1.0, 2.2 and 2.3 powers of ten for the rest, the last being for HMnO₄'s pKa with no outer waters, which it puts at −2.0 against the canonical −4.3 (about 50% off)."}], "members": [{"member": "V", "note": "[VCl₅(H₂O)] + Cl⁻ ⇌ [VCl₆]⁻ + H₂O. Its record lists a doubt.", "ωB97M-V": 7.3, "PBE0-D3(BJ)": 9.0, "r²SCAN-D4": 8.7, "LC-ωPBE-D3(BJ)": 7.3, "CCSD(T)": 7.4}, {"member": "Nb", "note": "[NbCl₅(H₂O)] + Cl⁻ ⇌ [NbCl₆]⁻ + H₂O.", "ωB97M-V": 10.4, "PBE0-D3(BJ)": 11.5, "r²SCAN-D4": 11.2, "LC-ωPBE-D3(BJ)": 10.9, "CCSD(T)": 11.8}, {"member": "Mo", "note": "[MoCl₅(H₂O)] + Cl⁻ ⇌ [MoCl₆]⁻ + H₂O. Its record lists a doubt.", "ωB97M-V": 10.4, "PBE0-D3(BJ)": 11.7, "r²SCAN-D4": 11.6, "LC-ωPBE-D3(BJ)": 10.8}, {"member": "Sb", "note": "[SbCl₅(H₂O)] + Cl⁻ ⇌ [SbCl₆]⁻ + H₂O.", "ωB97M-V": 14.4, "PBE0-D3(BJ)": 15.5, "r²SCAN-D4": 15.1, "LC-ωPBE-D3(BJ)": 14.8, "CCSD(T)": 15.9}, {"member": "Ta", "note": "[TaCl₅(H₂O)] + Cl⁻ ⇌ [TaCl₆]⁻ + H₂O.", "ωB97M-V": 11.0, "PBE0-D3(BJ)": 12.0, "r²SCAN-D4": 11.5, "LC-ωPBE-D3(BJ)": 11.7, "CCSD(T)": 12.3}, {"member": "W", "note": "[WCl₅(H₂O)] + Cl⁻ ⇌ [WCl₆]⁻ + H₂O. Its record lists a doubt.", "ωB97M-V": 10.7, "PBE0-D3(BJ)": 11.8, "r²SCAN-D4": 11.6, "LC-ωPBE-D3(BJ)": 11.0}], "agreement": {"margin": 0.5, "all methods": {"on_each_member's_sign": {"agree": 6, "disagree": 0}, "on_each_pair's_order": {"agree": 9, "disagree": 0, "too_close_to_tell": 6}}, "PBE0-D3(BJ) against ωB97M-V": {"on_each_member's_sign": {"agree": 6, "disagree": 0}, "on_each_pair's_order": {"agree": 9, "disagree": 0, "too_close_to_tell": 6}, "mean_difference": 1.22, "mean_absolute_difference_as_percent_of_the_mean_size": 11.4, "mean_absolute_difference_in_changes_between_members_as_percent_of_their_mean_size": 10.9}, "r²SCAN-D4 against ωB97M-V": {"on_each_member's_sign": {"agree": 6, "disagree": 0}, "on_each_pair's_order": {"agree": 9, "disagree": 0, "too_close_to_tell": 6}, "mean_difference": 0.917, "mean_absolute_difference_as_percent_of_the_mean_size": 8.6, "mean_absolute_difference_in_changes_between_members_as_percent_of_their_mean_size": 16.2}, "LC-ωPBE-D3(BJ) against ωB97M-V": {"on_each_member's_sign": {"agree": 6, "disagree": 0}, "on_each_pair's_order": {"agree": 11, "disagree": 0, "too_close_to_tell": 4}, "mean_difference": 0.383, "mean_absolute_difference_as_percent_of_the_mean_size": 3.6, "mean_absolute_difference_in_changes_between_members_as_percent_of_their_mean_size": 10.9}, "CCSD(T) against ωB97M-V": {"on_each_member's_sign": {"agree": 4, "disagree": 0}, "on_each_pair's_order": {"agree": 5, "disagree": 0, "too_close_to_tell": 1}, "mean_difference": 1.08, "mean_absolute_difference_as_percent_of_the_mean_size": 10.0, "mean_absolute_difference_in_changes_between_members_as_percent_of_their_mean_size": 19.6}}}, {"quantity": "the product's shortest bond from the centre to that ligand, in Å", "methods_and_checks": ["B3LYP-D4 in C-PCM water, with no outer waters. Each species' form was chosen by ωB97M-V, allowing for outer waters, and so needn't be its lowest without them, or in another method."], "members": [{"member": "V", "note": "In [VCl₆]⁻.", "B3LYP-D4": 2.278}, {"member": "Nb", "note": "In [NbCl₆]⁻.", "B3LYP-D4": 2.38}, {"member": "Mo", "note": "In [MoCl₆]⁻.", "B3LYP-D4": 2.345}, {"member": "Sb", "note": "In [SbCl₆]⁻.", "B3LYP-D4": 2.429}, {"member": "Ta", "note": "In [TaCl₆]⁻.", "B3LYP-D4": 2.385}, {"member": "W", "note": "In [WCl₆]⁻.", "B3LYP-D4": 2.358}]}]}